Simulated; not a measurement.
{"material": "amorphous Sb₂₈As₁₄Ge₅Se₅₃", "family": "selector and phase-change alloys", "design": {"base": "Se", "second": "Sb", "second_percent": 28, "third": "As", "third_percent": 14, "fourth": "Ge", "fourth_percent": 5}, "nominal_atomic_percent": {"As": 14.0, "Ge": 5.0, "Sb": 28.0, "Se": 53.0}, "method": "One cell of this glass, which learned potentials quenched from the melt and DFT then relaxed. One cell's values scatter about the glass's. The melts were cooled under a load, which was chosen to bring six trial glasses near their measured densities. So fast a quench leaves more disorder than a real glass has, and the composition may really crystallise or unmix. VASP then calculated the cells in r²SCAN+rVV10 at one k-point, without spin. A cell counts as relaxed if no force is over 0.15 eV/Å. A learned potential proposes how the ions follow a strain or a field, and directions in which it slides are pinned. That can leave one cell's modulus a fifth too high. The moduli are Voigt's averages, an upper bound. Neighbours are counted within 0.4 Å of the sum of their covalent radii but not across four-membered rings, and their means are over the atoms. The mean bond length averages each kind of bond's median. The formation energy is from the elements' crystals and molecules, whose runs had their own cutoff and k-meshes, with no correction. The electrons' responses are plain r²SCAN's. The spectrum is of independent electrons on a finer mesh, with the empty bands raised by HSE06's shift. Tauc's line is fitted where α is 100,000 to 400,000 per cm. The index is at 1550 nm, from that spectrum alone. The index leaves out the defects' absorption, below the Tauc gap or under 0.25 eV in r²SCAN. A nearly gapless cell's index can be a fifth from the others'.", "check_against_measurements": {"summary": "Against measurements on chalcogenide films and glasses, this method's mean error, and its root-mean-square error in a change, were: density 3% low and 4% (32 cases, and 1 with no value); Young's modulus 14% low and 20% (32 cases); index 7% high and 11% (18 cases); dielectric constant κ 4% high and 24% (8 cases, and 2 with no value); Tauc gap 22% low and 29% (27 cases). Over amorphous materials of all sorts, they were 1% high and 2% for 50 bond lengths, and 1% high and 13% for 53 coordination numbers. Between like materials the Tauc gap did no better than predicting no change. There were too few cases to judge dielectric constant κ. No formation energy or thermal conductivity was compared.", "properties": {"density": {"bar": "met", "least_change_taken_as_resolved": "10%"}, "Young's modulus": {"bar": "missed, with an error in a change of 20%, against a bar of 13% and 44% for predicting no change", "least_change_taken_as_resolved": "22%"}, "refractive index": {"bar": "missed, with an error in a change of 11%, against a bar of 3.5% and 22% for predicting no change", "least_change_taken_as_resolved": "13%"}, "mean bond length": {"bar": "missed, with an error in a change of 2.7% among films, against a bar of 2% and 22% for predicting no change", "least_change_taken_as_resolved": "4%"}, "mean coordination number": {"bar": "missed, with an error in a change of 13% (15% among films), against a bar of 10% and 69% for predicting no change", "least_change_taken_as_resolved": "17%"}}, "failed": {"Tauc gap, between like materials": "an error in a change of 29%, against a bar of 9% and 24% for predicting no change"}}, "atoms_in_the_cell": {"As": 14, "Ge": 5, "Sb": 28, "Se": 53}, "density_g_per_cm3": 5.092, "youngs_modulus_gpa": 19.464, "mean_coordination": 2.58, "mean_bond_length_angstrom": 2.583, "formation_energy_ev_per_atom": -0.129, "static_dielectric_constant": 22.332, "refractive_index": 3.398, "tauc_gap_ev": 1.138, "bulk_modulus_gpa": 16.198, "shear_modulus_gpa": 7.488, "electronic_dielectric_constant": 10.619, "hse06_gap_between_levels_at_gamma_ev": 1.207, "failures": [], "structure_from_the_learned_potential": {"cubic_cell_side_angstrom": 14.309, "positions_angstrom": {"As": [[0.741, 7.334, 7.874], [8.72, 10.658, 9.175], [7.525, 11.983, 12.938], [6.78, 3.633, 13.806], [7.424, 1.873, 3.494], [5.823, 11.485, 11.174], [7.584, 4.858, 5.65], [7.15, 9.442, 10.667], [12.094, 4.781, 1.594], [7.198, 12.66, 9.433], [1.42, 12.787, 11.136], [8.693, 13.367, 6.052], [12.253, 4.875, 13.427], [0.195, 11.298, 1.635]], "Ge": [[8.615, 4.233, 9.154], [7.421, 10.339, 7.128], [11.741, 9.603, 9.705], [11.46, 1.368, 0.58], [6.654, 0.185, 5.181]], "Sb": [[0.942, 10.134, 13.628], [8.664, 7.175, 6.573], [5.265, 6.794, 3.74], [10.545, 7.987, 3.042], [6.435, 7.576, 0.141], [1.215, 4.677, 7.726], [13.263, 13.964, 8.404], [0.382, 13.588, 0.322], [7.556, 1.966, 11.78], [12.125, 0.412, 11.744], [4.377, 3.144, 12.665], [7.608, 12.455, 2.315], [4.978, 7.117, 10.679], [3.262, 7.761, 7.098], [11.364, 12.282, 3.209], [9.628, 0.524, 8.253], [14.124, 7.299, 1.684], [2.523, 9.284, 3.642], [14.055, 9.93, 6.965], [12.757, 6.555, 5.925], [10.909, 7.221, 13.312], [11.914, 5.241, 9.082], [1.317, 7.867, 10.43], [3.835, 0.274, 2.491], [2.061, 13.67, 5.982], [4.041, 3.109, 5.748], [1.601, 4.656, 1.051], [3.154, 1.032, 9.489]], "Se": [[11.007, 12.748, 9.068], [2.798, 6.447, 4.451], [13.062, 12.527, 12.89], [5.083, 12.977, 4.164], [2.793, 5.654, 10.748], [11.504, 9.317, 7.227], [1.391, 0.901, 11.423], [7.202, 5.739, 12.687], [2.674, 12.195, 13.154], [5.058, 9.293, 3.07], [5.279, 0.709, 12.263], [9.124, 3.476, 6.939], [10.309, 3.129, 1.614], [5.365, 1.182, 6.928], [2.278, 11.848, 2.71], [2.112, 8.251, 0.763], [8.565, 10.7, 5.022], [14.144, 10.549, 9.482], [5.816, 12.041, 7.529], [10.023, 14.283, 4.282], [6.055, 11.495, 0.458], [9.881, 11.557, 1.242], [14.045, 3.875, 9.705], [14.042, 4.304, 5.629], [3.594, 9.138, 9.558], [12.577, 7.252, 10.593], [4.616, 8.559, 12.818], [6.307, 8.288, 6.96], [8.8, 6.575, 9.179], [2.89, 10.153, 6.176], [5.54, 4.943, 6.886], [3.138, 12.777, 9.341], [0.221, 5.585, 13.264], [4.984, 5.777, 1.348], [13.971, 3.336, 2.145], [12.517, 8.847, 0.301], [11.838, 1.523, 7.317], [1.849, 1.067, 4.006], [13.825, 12.78, 6.065], [13.307, 1.938, 13.501], [12.687, 0.056, 2.216], [10.722, 5.781, 4.474], [13.751, 8.356, 4.138], [6.525, 3.358, 9.813], [5.126, 2.702, 3.298], [9.438, 6.567, 1.19], [10.035, 0.303, 13.346], [2.708, 2.426, 0.268], [1.4, 1.396, 7.508], [8.137, 8.603, 3.829], [10.403, 3.619, 10.602], [7.227, 0.636, 1.45], [8.58, 9.808, 12.582]]}}, "structure_relaxed_by_dft": {"cubic_cell_side_angstrom": 14.321, "positions_angstrom": {"As": [[0.777, 7.356, 7.775], [8.816, 10.62, 9.279], [7.632, 11.896, 12.949], [6.98, 3.57, 13.913], [7.512, 1.882, 3.637], [5.893, 11.391, 11.235], [7.663, 4.825, 5.755], [7.18, 9.328, 10.686], [12.015, 4.786, 1.547], [7.289, 12.616, 9.537], [1.477, 12.746, 11.088], [8.709, 13.33, 6.081], [12.19, 4.859, 13.375], [0.028, 11.42, 1.558]], "Ge": [[8.484, 4.154, 9.364], [7.52, 10.297, 7.224], [12.035, 9.742, 9.689], [11.384, 1.368, 0.549], [6.637, 0.145, 5.248]], "Sb": [[0.792, 10.166, 13.602], [8.784, 7.076, 6.751], [5.242, 6.829, 3.611], [10.563, 7.711, 3.163], [6.391, 7.546, 0.101], [1.406, 4.706, 7.677], [13.417, 14.07, 8.266], [0.355, 13.688, 0.182], [7.653, 1.904, 11.822], [12.014, 0.48, 11.649], [4.463, 3.328, 12.933], [7.645, 12.464, 2.361], [4.95, 7.088, 10.587], [3.305, 7.804, 6.962], [11.401, 12.273, 3.15], [9.719, 0.48, 8.264], [14.047, 7.459, 1.741], [2.503, 9.341, 3.511], [14.151, 10.018, 6.749], [12.735, 6.383, 6.221], [10.823, 7.205, 13.358], [11.947, 5.262, 8.972], [1.312, 7.936, 10.336], [3.955, 0.469, 2.436], [2.133, 13.768, 5.932], [3.987, 3.11, 5.756], [1.438, 4.748, 1.1], [3.257, 1.223, 9.921]], "Se": [[11.097, 12.762, 9.101], [2.782, 6.48, 4.423], [13.087, 12.607, 12.722], [5.102, 13.018, 4.077], [2.729, 5.687, 10.685], [11.641, 9.361, 7.236], [1.13, 0.817, 11.407], [7.281, 5.665, 12.715], [2.612, 12.14, 13.22], [5.124, 9.274, 2.782], [4.766, 0.853, 12.203], [9.1, 3.446, 7.136], [10.247, 3.115, 1.627], [5.193, 1.096, 6.909], [2.097, 11.897, 2.68], [2.021, 8.292, 0.661], [8.64, 10.702, 5.101], [0.151, 10.631, 9.252], [5.901, 11.985, 7.623], [10.023, 14.251, 4.313], [6.071, 11.705, 0.429], [9.871, 11.548, 1.218], [14.089, 3.926, 9.529], [14.21, 4.312, 5.645], [3.656, 9.152, 9.482], [12.642, 7.327, 10.477], [4.607, 8.524, 12.75], [6.424, 8.227, 7.113], [8.793, 6.486, 9.4], [2.986, 10.212, 6.054], [5.531, 4.931, 6.863], [3.342, 13.002, 9.494], [0.173, 5.479, 13.185], [4.857, 5.758, 1.244], [13.872, 3.321, 2.132], [12.361, 8.897, 0.302], [11.855, 1.543, 7.236], [1.91, 1.149, 3.934], [13.876, 12.826, 5.946], [13.199, 1.98, 13.467], [12.656, 0.101, 2.178], [10.708, 5.53, 4.62], [13.909, 8.864, 3.865], [6.376, 3.247, 9.92], [5.239, 2.77, 3.339], [9.335, 6.524, 1.214], [9.981, 0.226, 13.346], [2.705, 2.525, 0.425], [1.396, 1.352, 7.508], [8.252, 8.459, 4.096], [9.893, 3.197, 11.003], [7.386, 0.705, 1.547], [8.532, 9.627, 12.694]]}}, "run_times": ["melt and quench on a learned NEP in LAMMPS, and an anneal on PET-MAD-S 1.6, 6 runs (100 atoms): 874 to 1,175 s each on 4 vCPUs (AMD EPYC).", "r²SCAN+rVV10 relaxation in VASP, 6 runs (100 atoms): 441 to 1,930 s each on 16 vCPUs (AMD EPYC).", "r²SCAN response to a field in VASP, 4 runs (100 atoms): 1,146 to 3,400 s each on 16 vCPUs (AMD EPYC, Intel Xeon).", "r²SCAN+rVV10 force constants in VASP, 4 runs (100 atoms): 592 to 927 s each on 16 vCPUs (AMD EPYC).", "r²SCAN+rVV10 elastic constants in VASP, 6 runs (100 atoms): 591 to 1,546 s each on 16 vCPUs (AMD EPYC).", "HSE06 levels in VASP, 4 runs (100 atoms): 202 to 515 s each on 16 vCPUs (AMD EPYC, Intel Xeon).", "r²SCAN optical spectrum in VASP, 4 runs (100 atoms): 394 to 771 s each on 16 vCPUs (AMD EPYC, Intel Xeon)."]}